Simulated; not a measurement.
{"formula": "Au7InAl2", "space_group": "I4/mmm", "property": "band gap", "method": {"name": "HSE06, without phonons or spin–orbit coupling", "program": "dft", "known_error": "In our tests HSE06 closed several narrow gaps, of up to 0.3 eV, and an optical one of 0.75 eV. A zero can also be false where the real crystal has a lower symmetry."}, "structure": {"cell": {"a": 4.341, "c": 19.502}, "sites": [["Au", "2a", 0, 0, 0], ["Au", "4d", 0, 0.5, 0.25], ["Au", "8g", 0, 0.5, 0.1018], ["In", "2b", 0, 0, 0.5], ["Al", "4e", 0, 0, 0.1744]], "relaxed_in": "r²SCAN", "starting_structure": "a calculated one from the Alexandria database"}, "values": {"band_gap_eV": 0.0, "band_gap_with_spin_orbit_eV": null}, "ground_state": {"method": "r²SCAN", "program": "dft", "energy_above_hull_meV_per_atom": 11, "band_gap_eV": 0.0, "band_gap_with_spin_orbit_eV": 0.0, "magnetic_order": "none"}, "notes_on_the_results": {"notes": ["HSE06 with spin–orbit coupling wasn't run, since so plain a metal would have no gap with it either."]}, "run_times": {"this_property": ["HSE06 single point with band energies (10 atoms, 72 k-points, bands at 6 k-points): 35 s on 16 vCPUs (AMD EPYC)."]}}